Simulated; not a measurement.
{"formula": "RhIrSe6", "space_group": "P-1", "property": "optical response and colour of a metal", "method": {"name": "r²SCAN", "program": "dft", "known_error": "In our tests on 21 metals, its reflectance near 633 nm missed the measured one by 4 percentage points in the median, but by 19 to 28 in copper, TiN and AuAl₂, and in an earlier test by 38 in VN."}, "notes": ["The spectrum is that of independent particles, without local fields or spin–orbit coupling. The free electrons' damping isn't calculated, but taken as 0.1 eV. The transitions between bands are smeared by 0.1 eV, and their lifetimes, which would smooth peaks and dips, are left out.", "A reflectance is a flat surface's at normal incidence, and the colour is that of its mirror reflection in daylight. They and ε are means over polarisations. The film is free-standing and has that mean ε, and the sunlight is AM1.5G. The sphere is far smaller than the wavelength, and a value for a range is a mean over photon energy."], "caution": "Some of these results are doubtful; see the notes after them.", "values": {"unscreened_plasma_energy_of_free_electrons_eV": null, "polarisation_of_plasmon_and_onset": "none, as they are those of the mean ε", "lowest_plasmon_eV": null, "interband_onset_eV": 0.35, "reflectance_percent": {"450 nm": 47, "550 nm": 48, "633 nm": 49, "650 nm": 49}, "permittivity_at_633_nm": {"ε1": 14, "ε2": 20}, "interband_ε2": {"0.5 eV": 3.2, "0.75 eV": 7.2, "1 eV": 11, "1.25 eV": 13, "1.5 eV": 14, "2 eV": 19, "3 eV": 17, "5 eV": 7.0}, "colour_CIELAB": {"L*": 75, "a*": 0, "b*": 1, "C*": 1}, "sunlight_absorbed_by_an_opaque_piece_percent": 53, "daylight_through_a_10_nm_film_percent": 23, "width_of_hyperbolic_range_eV": 0.0, "absorption_of_a_small_sphere_in_water_um2_per_um3": {"400 to 700 nm": 9.8, "700 to 1350 nm": 2.3}, "mean_interband_ε2_from_800_to_2500_nm": 10}, "structure": {"cell": {"a": 5.959, "b": 6.031, "c": 6.073, "alpha": 118.5, "beta": 114.47, "gamma": 93.54}, "sites": [["Rh", "1a", 0, 0, 0], ["Ir", "1e", 0.5, 0.5, 0], ["Se", "2i", 0.1849, 0.6953, 0.1337], ["Se", "2i", 0.2975, 0.4221, 0.5028], ["Se", "2i", 0.3089, 0.0374, 0.8403]], "relaxed_in": "r²SCAN", "starting_structure": "a calculated one from the Alexandria database"}, "ground_state": {"method": "r²SCAN", "program": "dft", "energy_above_hull_meV_per_atom": 67, "magnetic_order": "none"}, "notes_on_the_results": {"notes": ["In this method it is a semimetal, whose few free carriers depend on how the Fermi level is smeared. Their plasma energy comes out about 0.2 eV, which is too rough to count as a value, and the plasmon gets none either.", "Up to 8 eV, the mean ε₂ of the transitions between bands has a local peak of 20 at 1.9 eV. It first reaches 1 at 0.35 eV.", "At 633 nm, depending on the polarisation, the reflectance runs from 45 to 51%, a contrast of 6 points.", "The absorption of a small sphere of it in water has no strong, clear peak between 0.5 and 5 eV, but rises to 73 μm² per μm³ by 5 eV. The sphere's plasmon needs ε₁ near −3.5 and a small ε₂.", "From 5.44 eV to 8 eV, the highest that is looked at, ε₁ is negative for one polarisation and positive for another, and that is the widest of several such stretches. But to count as hyperbolic it has to be larger in size than ε₂ in both, and no such range is 0.05 eV wide. Within that stretch it comes nearest at 6.72 eV, where ε is −1.4 + 4.9i at 40° from b and 1.5 + 4.4i nearly perpendicular to the ab plane.", "The remaining notes are on the crystal's structure and ground state.", "The ground state's bands, in r²SCAN, touch or overlap only slightly, and that functional can close a real gap."]}, "run_times": {"this_property": ["r²SCAN single point with independent-particle optics (8 atoms, 392 k-points, 123 bands, k·p interpolation between the k-points): 38 s on 16 vCPUs (AMD EPYC)."]}}